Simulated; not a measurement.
{"formula": "AgRhIO6", "space_group": "P-31c", "property": "plasma frequency and Fermi velocity", "method": {"name": "r²SCAN", "program": "The DFT code and BoltzTraP2 26.3.1", "known_error": "In our tests on 28 metals, its plasma frequencies missed the measured ones by 13% in the median and were mostly too high, most of all in the magnets Fe and FeSn, at 1.7 and 2.6 times the measured."}, "notes": ["BoltzTraP2 interpolated the bands from 2118 irreducible k-points. The sums over the Fermi surface are at 300 K, without spin–orbit coupling. The plasma frequency is Drude's, unscreened. All electrons are taken to have one mean free path λ, which isn't calculated. Correlations that make electrons heavier are left out.", "These are the figures of the magnetic order that is given, and can change much with that order.", "The remaining notes are on the crystal's structure and ground state.", "Without a U, r²SCAN can turn an insulating oxide or halide with moments into a metal.", "The magnetic orders were compared without spin–orbit coupling, which is strong on Rh, and can change which is lowest.", "r²SCAN can give a metal moments that are too large, or that the real one lacks, and can choose the wrong order."], "caution": "The crystal's structure or ground state is in some doubt; see the notes after the results.", "values": {"plasma_frequency_eV": 0.92, "rms_fermi_velocity_1e5_m_per_s": 1.29, "resistivity_times_mean_free_path_1e-16_ohm_m2": 82.2, "lowest_plasma_frequency_eV": 0.8, "highest_plasma_frequency_eV": 1.11, "resistivity_times_mean_free_path_along_best_axis_1e-16_ohm_m2": 58.9, "resistivity_times_mean_free_path_along_worst_axis_1e-16_ohm_m2": 102, "spin_polarisation_of_current_percent": -96}, "structure": {"cell": {"a": 5.173, "c": 9.817}, "sites": [["Ag", "2b", 0, 0, 0], ["Rh", "2c", "1/3", "2/3", 0.25], ["I", "2d", "2/3", "1/3", 0.25], ["O", "12i", 0.0106, 0.3756, 0.6406]], "relaxed_in": "r²SCAN", "starting_structure": "a calculated one from the Alexandria database"}, "ground_state": {"method": "r²SCAN", "program": "dft", "energy_above_hull_meV_per_atom": 49, "magnetic_order": "ferromagnetic", "kind_of_order_is_decided_in_this_method": false}, "notes_on_the_results": {"notes": ["The plasma frequency is 0.80 eV in the ab plane and 1.11 along c, with a root mean square of 0.92.", "The resistivity times λ is 102 × 10⁻¹⁶ Ω m² in the ab plane and 58.9 along c, with a harmonic mean of 82.2.", "The mean plasma frequency is 0.13 eV for the majority spin and 0.91 eV for the minority spin, which add in squares. In these sums the two spins have 0.02 and 0.23 states per eV and atom, with root-mean-square velocities of 0.61 and 1.33 × 10⁵ m/s. With one relaxation time, the current's spin polarisation is 96%, in favour of the minority spin.", "The remaining notes are on the crystal's structure and ground state.", "The magnetic order is undecided, since the lowest states are too close to rank with confidence.", "The Ag and Rh ions lie on a symmetry axis and, by a rough count from the net moment, may have their d level partly filled, and no run started from a Jahn–Teller distortion that alternates from ion to ion. So r²SCAN could have missed a gap that needs such a distortion, or an order of the orbitals or charges."]}, "run_times": {"this_property": ["r²SCAN single point with band energies, 14 runs (18 atoms, 500 k-points, spin-polarised): from 22 s (bands at 320 k-points) to 76 s (bands at 424 k-points) on 16 vCPUs, summing to 12 min.", "BoltzTraP2, band interpolation and Boltzmann transport, 5 runs (18 atoms, 12 bands): from 5 s (50 irreducible k-points) to 30 s (2,118 irreducible k-points) on 4 vCPUs (AMD EPYC), summing to 56 s.", "Together these used 3.3 vCPU-hours."]}}